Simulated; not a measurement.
{"formula": "LiY2CrO6", "space_group": "P2_1/c", "property": "magnetic ordering temperature, exchange couplings and magnons", "method": {"name": "r²SCAN+U (U = 1 eV on Cr) fit to collinear orders' energies, with a classical Monte Carlo", "program": "The DFT code and UppASD 6.0.2", "known_error": "On oxides and fluorides with a U it was mostly too low, and came within a quarter of the measured ordering temperature for 7 of 9 in our first test but only 1 of 11 in a second, where it gave 0.1 to 2 times the measured one, and it was far too high for a ferromagnetic iodide."}, "notes": ["The couplings are from the energies of collinear orders, with the relaxed crystal held. 18 runs were made, in cells of up to 40 atoms. The k-meshes have 48 to 96 points.", "The Curie–Weiss temperature is much rougher than an ordering temperature, and can have the wrong sign where couplings compete.", "A coupling's neighbours are the number of such pairs that an atom of its first site has, on average.", "With the same couplings, quantum spins S would have mean-field and Curie–Weiss temperatures (S + 1)/S times as large as these classical ones.", "With a U the couplings and magnons may still be too strong. Classical spins order too low, which can hide that in the temperature.", "The remaining notes are on the crystal's structure and ground state.", "r²SCAN+U can choose the wrong magnetic order, or give one to a crystal that really has none."], "caution": "Some of these results are doubtful; see the notes after them.", "values": {"curie_temperature_K": 32, "mean_field_temperature_K": 42, "curie_weiss_temperature_K": 42, "model_keeps_the_order": true, "magnon_bandwidth_meV": 35, "spin_wave_stiffness_meV_Å2": 94, "exchange_stiffness_pJ_per_m": 0.35, "mean_spins_with_what_they_induce_μB": {"Cr": 1.0}, "chief_couplings": [{"pair": "Cr–Cr", "distance_Å": 5.18, "neighbours": 2, "J_meV": 0.64}, {"pair": "Cr–Cr", "distance_Å": 5.27, "neighbours": 4, "J_meV": 0.52}, {"pair": "Cr–Cr", "distance_Å": 5.35, "neighbours": 4, "J_meV": 1.68}, {"pair": "Cr–Cr", "distance_Å": 5.56, "neighbours": 2, "J_meV": 0.29}, {"pair": "Cr–Cr", "distance_Å": 7.6, "neighbours": 2, "J_meV": 0.03}]}, "structure": {"cell": {"a": 5.185, "b": 5.562, "c": 8.951, "beta": 124.18}, "sites": [["Li", "2a", 0, 0, 0], ["Y", "4e", 0.2272, 0.0788, 0.7454], ["Cr", "2d", 0.5, 0, 0.5], ["O", "4e", 0.1511, 0.1787, 0.4494], ["O", "4e", 0.2807, 0.7182, 0.4456], ["O", "4e", 0.3616, 0.0339, 0.2571]], "relaxed_in": "r²SCAN+U (U = 1 eV on Cr)", "starting_structure": "a guess, made by putting other elements into a known structure and scaling its cell"}, "ground_state": {"method": "r²SCAN+U", "program": "dft", "energy_above_hull_meV_per_atom": 72, "magnetic_order": "ferromagnetic"}, "notes_on_the_results": {"notes": ["They are fitted to E = −Σ J e·e over pairs of unit vectors, so a positive J favours parallel spins. There are 7 couplings, out to 9.0 Å, which take in those of longer bonds. Of the couplings, 2 are too small to tell from none, and taken as none. The fit has no separate term for one bond within that reach, at 7.60 Å, so its coupling is either missing or taken in by others. The fit misses the energies by 0.03 meV per spin, where those energies span 8.8 meV per spin.", "All of one atom's couplings add up to: Cr +10.7 meV.", "In the model this order is stable against every small turn, so no spiral, canting or other order lies lower.", "The magnons are from linear spin-wave theory without anisotropy. Their stiffness is the geometric mean of three principal values that run from 60 to 160 meV Å².", "The remaining notes are on the crystal's structure and ground state.", "In our tests on oxides of tetravalent or pentavalent Cr, so narrow a gap in r²SCAN with a U was typically a quarter of HSE06's. So it may be several times too narrow, though the only one that we could set against measurement was too wide."]}, "run_times": {"this_property": ["r²SCAN+U single point, 18 runs (spin-polarised): from 13 s (20 atoms, 96 k-points) to 85 s (40 atoms, 50 k-points) on 16 vCPUs, summing to 14 min.", "UppASD, classical Heisenberg Monte Carlo temperature scan with the model's ground state and spin waves (2 spins and 14 couplings per cell, supercells of some thousands of spins): 21 s on 16 vCPUs (AMD EPYC).", "Together these used 3.9 vCPU-hours."]}}